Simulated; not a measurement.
{"formula": "Na4Zr2Si3O12", "space_group": "R-3c", "property": "phonon spectrum", "method": {"name": "harmonic phonons by finite displacements in r²SCAN", "program": "The DFT code for the forces and phonopy 4.13 for the interpolation, with our own scripts for the force constants and sums", "known_error": "In our tests of r²SCAN on insulators without moments, the highest optical frequency at Γ, without any longitudinal shift, was typically 1.3% from the measured one (91 crystals) and the entropy at 298 K 1.2% (62), with nine in ten within about 6 and 4%, but one soft polar mode was 30% too low."}, "notes": ["The force constants are from frozen waves at 4 distinct wavevectors, on a superlattice that is at least 18 Å across.", "The LO–TO splitting is from Born charges and ε∞ found by perturbation theory with r²SCAN.", "The optical frequencies at Γ are without the shift of the longitudinal modes.", "The sums over the modes are given whether or not the crystal survives to each temperature, and leave out anharmonicity and thermal expansion.", "An instability between the calculated wavevectors could be missed, as could a weak one to a uniform strain.", "The Debye temperature is that of a Debye spectrum with the same mean frequency, and can lie far from the usual one, which rests on the sound waves.", "The dispersion's lines are in the reciprocal axes of the conventional cell, and run from Γ up to the wave that doubles the primitive cell. A point with * is interpolated, which is least sure for the lowest branches, and can make a real mode imaginary. At ζ = 0 the longitudinal modes have their shift for that direction. Only the lowest and the highest modes are listed, and … stands for the rest.", "Wavevectors q are in the reciprocal axes of the conventional cell.", "The remaining notes are on the crystal's structure and ground state.", "A measured crystal that otherwise matches it is reported with a distortion to a lower symmetry, which the calculated one lacks.", "The gap in r²SCAN is typically 20 to 30% too narrow, by our tests."], "structure": {"cell": {"a": 9.225, "c": 21.987}, "sites": [["Na", "6b", 0, 0, 0], ["Na", "18e", 0.3675, 0, 0.25], ["Zr", "12c", 0, 0, 0.146], ["Si", "18e", 0.7022, 0, 0.25], ["O", "36f", 0.012, 0.2003, 0.6902], ["O", "36f", 0.0176, 0.1844, 0.417]], "relaxed_in": "r²SCAN", "starting_structure": "a measured one from the Crystallography Open Database"}, "values": {"has_imaginary_modes": false, "highest_frequency_cm-1": 1104, "optical_frequencies_at_gamma_cm-1": [43, 43, 56, 56, 62, 71, 71, 75, 83, 83, 91, 121, 121, 129, 129, 133, 133, 137, 137, 141, 146, 146, 147, 150, 150, 151, 151, 156, 156, 163, 163, 164, 172, 172, 183, 183, 191, 191, 193, 193, 196, 199, 206, 211, 221, 221, 231, 232, 232, 234, 234, 252, 257, 259, 259, 267, 267, 277, 299, 311, 311, 312, 312, 319, 319, 320, 334, 334, 342, 342, 370, 389, 390, 390, 390, 390, 403, 405, 405, 405, 425, 482, 482, 492, 504, 504, 507, 520, 520, 522, 528, 528, 537, 575, 584, 584, 606, 606, 619, 893, 893, 893, 893, 901, 902, 902, 905, 905, 919, 919, 920, 920, 923, 932, 935, 944, 944, 944, 944, 968, 1067, 1067, 1079], "highest_longitudinal_frequency_at_gamma_cm-1": 1104, "frequencies_at_zone_boundary_cm-1": {"q = (1/2, 0, 1/2)": [50, 50, 62, 62, 67, 67, 70, 70, 75, 75, 82, 82, 97, 97, 102, 102, 109, 109, 130, 130, 139, 139, 142, 142, 148, 148, 153, 153, 158, 158, 160, 160, 175, 175, 176, 176, 183, 183, 185, 185, 188, 188, 195, 195, 200, 200, 213, 213, 219, 219, 231, 231, 240, 240, 248, 248, 252, 252, 270, 270, 295, 295, 306, 306, 315, 315, 321, 321, 328, 328, 342, 342, 368, 368, 382, 382, 400, 400, 406, 406, 408, 408, 418, 418, 485, 485, 503, 503, 518, 518, 519, 519, 524, 524, 528, 528, 584, 584, 593, 593, 613, 613, 892, 892, 895, 895, 903, 903, 907, 907, 915, 915, 918, 918, 928, 928, 935, 935, 943, 943, 953, 953, 1063, 1063, 1075, 1075], "q = (0, 1/2, 1)": [50, 50, 57, 64, 64, 67, 71, 74, 79, 84, 86, 90, 98, 104, 105, 108, 110, 114, 119, 125, 126, 127, 129, 137, 139, 144, 144, 146, 152, 156, 159, 160, 163, 174, 176, 180, 182, 183, 186, 193, 193, 193, 197, 198, 200, 206, 215, 220, 227, 232, 236, 239, 242, 243, 248, 248, 250, 251, 272, 278, 291, 292, 299, 309, 313, 316, 319, 320, 321, 322, 346, 350, 357, 366, 377, 382, 388, 393, 402, 404, 406, 412, 416, 425, 484, 495, 499, 501, 507, 517, 518, 520, 522, 524, 526, 539, 579, 593, 597, 598, 606, 620, 891, 892, 896, 898, 902, 903, 903, 906, 912, 919, 920, 922, 925, 926, 935, 940, 941, 942, 950, 951, 1040, 1063, 1079, 1090], "q = (0, 0, 3/2)": [57, 57, 57, 57, 69, 69, 69, 69, 86, 86, 90, 90, 97, 97, 97, 97, 118, 118, 131, 131, 131, 131, 138, 138, 144, 144, 144, 144, 153, 153, 159, 159, 159, 159, 182, 182, 187, 187, 187, 187, 192, 192, 198, 198, 213, 213, 213, 213, 232, 232, 235, 235, 235, 235, 256, 256, 256, 256, 258, 258, 282, 282, 313, 313, 313, 313, 316, 316, 316, 316, 361, 361, 361, 361, 384, 384, 400, 400, 401, 401, 401, 401, 416, 416, 501, 501, 502, 502, 502, 502, 526, 526, 526, 526, 528, 528, 592, 592, 592, 592, 614, 614, 891, 891, 891, 891, 902, 902, 902, 902, 921, 921, 921, 921, 925, 925, 944, 944, 944, 944, 944, 944, 1034, 1034, 1096, 1096]}, "dispersion_cm-1": {"(ζ, 0, 0)": {"ζ = 0": [0, 0, 0, 43, 43, 56, 56, 62, 71, 71, 75, 83, 83, 91, 121, 121, 129, 130, 133, 133, 137, 137, "…", 944, 944, 944, 968, 1062, 1067, 1067, 1079], "ζ = 3/4*": [51, 52, 57, 58, 63, 67, 71, 71, 72, 81, 83, 89, 92, 95, 99, "…", 953, 1032, 1054, 1086, 1094], "ζ = 3/2": [50, 50, 57, 64, 64, 67, 71, 74, 79, 84, 86, 90, 98, 104, 105, "…", 951, 1040, 1063, 1079, 1090]}, "(ζ, ζ, 0)": {"ζ = 0": [0, 0, 0, 43, 43, 56, 56, 62, 71, 71, 75, 83, 83, 91, 121, 121, 129, 130, 133, 133, 137, 137, "…", 944, 944, 944, 968, 1062, 1067, 1067, 1079], "ζ = 1/3*": [48, 51, 58, 63, 64, 66, 71, 74, 75, 78, 79, 80, 85, 91, 108, "…", 953, 1053, 1064, 1075, 1083], "ζ = 1/2": [50, 50, 57, 64, 64, 67, 71, 74, 79, 84, 86, 90, 98, 104, 105, "…", 951, 1040, 1063, 1079, 1090]}, "(0, 0, ζ)": {"ζ = 0": [0, 0, 0, 43, 43, 56, 56, 62, 71, 71, 83, 83, 91, 93, 121, 121, 129, 129, 133, 133, 137, 137, 141, 146, "…", 968, 989, 1067, 1079, 1104], "ζ = 3/4*": [46, 46, 52, 52, 60, 60, 61, 66, 66, 70, 81, 81, 93, 94, 121, 123, 123, 127, 127, 129, 132, 132, 136, "…", 958, 1006, 1057, 1087, 1102], "ζ = 3/2": [57, 57, 57, 57, 69, 69, 69, 69, 86, 86, 90, 90, 97, 97, 97, 97, 118, 118, 131, 131, 131, 131, 138, 138, 144, 144, 144, 144, 153, 153, 159, 159, 159, 159, 182, 182, 187, 187, 187, 187, 192, 192, 198, 198, "…", 925, 925, 944, 944, 944, 944, 944, 944, 1034, 1034, 1096, 1096]}}, "density_of_states": {"bin_width_cm-1": 100, "percent_of_modes": [11, 24, 14, 13, 7, 10, 2, 0, 3, 13, 3, 0]}, "mean_frequency_cm-1": 400, "mean_frequency_by_element_cm-1": {"Na": 151, "Zr": 237, "Si": 596, "O": 461}, "debye_temperature_of_the_mean_frequency_K": 767, "widest_gap_cm-1": 270, "branch_groups": [{"branches": 84, "range_cm-1": [0, 443], "kinetic_energy_percent": {"O": 52, "Na": 28, "Zr": 13}}, {"branches": 12, "range_cm-1": [482, 539], "kinetic_energy_percent": {"O": 58, "Si": 36}}, {"branches": 6, "range_cm-1": [575, 620], "kinetic_energy_percent": {"O": 63, "Si": 32}}, {"branches": 20, "range_cm-1": [890, 968], "kinetic_energy_percent": {"O": 72, "Si": 27}}, {"branches": 4, "range_cm-1": [989, 1104], "kinetic_energy_percent": {"O": 68, "Si": 32}}], "zero_point_energy_meV_per_atom": 74.4, "vibrational_free_energy_meV_per_atom": {"50 K": 74, "100 K": 72, "200 K": 62, "298 K": 44, "600 K": -45, "1000 K": -217}, "vibrational_entropy_J_per_K_mol_atoms": {"50 K": 1.8, "100 K": 6.0, "200 K": 14.1, "298 K": 20.7, "600 K": 35.1, "1000 K": 46.9}, "isochoric_heat_capacity_J_per_K_mol_atoms": {"50 K": 3.7, "100 K": 8.7, "200 K": 14.8, "298 K": 18.1, "600 K": 22.4, "1000 K": 23.9}, "isochoric_specific_heat_at_298_K_J_per_g_K": 0.691, "mean_on_site_force_constant_N_per_m": {"Na": 38, "Zr": 407, "Si": 740, "O": 287}, "rms_displacement_along_one_axis_at_298_K_Å": {"Na": 0.163, "Zr": 0.064, "Si": 0.075, "O": 0.12}, "rms_displacement_along_one_axis_at_0_K_Å": {"Na": 0.078, "Zr": 0.033, "Si": 0.042, "O": 0.064}, "rms_displacement_by_axis_at_298_K_Å": {"Na": {"c": 0.214, "perpendicular to c": 0.13}, "Zr": {"c": 0.062, "perpendicular to c": 0.066}, "Si": {"c": 0.093, "perpendicular to c": 0.063}, "O": {"c": 0.13, "perpendicular to c": 0.114}}}, "ground_state": {"method": "r²SCAN", "program": "dft", "energy_above_hull_meV_per_atom": 2, "magnetic_order": "none"}, "notes_on_the_results": {"notes": ["The zone's boundary is listed only where a wave doubles the cell. The softest mode there has 78% of its kinetic energy on O. O moves furthest.", "The remaining notes are on the crystal's structure and ground state.", "The crystal's relaxation began in space group R3c with 42 atoms in the primitive cell, and ended within 0.03 Å of the higher symmetry of space group R-3c."]}, "run_times": {"this_property": ["r²SCAN single point (42 atoms, 32 k-points): 29 s on 4 vCPUs (Intel Xeon).", "r²SCAN single point, 101 runs: from 10 s (42 atoms, 32 k-points) to 79 s (84 atoms, 16 k-points) on 16 vCPUs, summing to 62 min.", "r²SCAN DFPT permittivity and Born charges with their ground state (42 atoms, 3×3×3 k-mesh, further k-points of its own for the field's response): 26 s on 16 vCPUs (Intel Xeon).", "phonopy, phonon spectrum and thermal properties from given force constants (42 atoms): 7 s on 4 vCPUs (AMD EPYC).", "phonopy, phonon density of states from given force constants (42 atoms): 4 s on 4 vCPUs (AMD EPYC).", "phonopy, phonon dispersion from given force constants (42 atoms): 2 s on 4 vCPUs (AMD EPYC).", "Together these used 17 vCPU-hours."]}}